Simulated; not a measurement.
{"formula": "CaNi4Ir", "space_group": "Cmmm", "property": "electric field gradients and quadrupole couplings", "method": {"name": "r²SCAN", "program": "our DFT code", "known_error": "These runs use our DFT code's usual PAW data, as the ground state did."}, "notes": ["The gradients are for atoms at rest. Vzz is the tensor's principal value of largest size. A coupling is the size of eQVzz/h, for the isotope's tabulated quadrupole moment Q (Stone, IAEA, INDC(NDS)-0833, 2021). A site's number counts its element's sites in the structure's order.", "Spin–orbit coupling is left out, which can move the gradients at and beside Ir. In our tests it moved some heavy elements' by next to nothing, and Bi's in Bi₂Se₃ by over half.", "The gradients are those of the magnetic state, whose order, uneven filling of the orbitals or slight distortion can give a site a gradient or an asymmetry that the structure's symmetry forbids. Where it makes a site's atoms differ, the largest is given. An NQR line leaves out the hyperfine field of that order, which would split it.", "The remaining notes are on the crystal's structure and ground state.", "r²SCAN can give a metal moments that are too large, or that the real one lacks, and can choose the wrong order."], "caution": "Some of these results are doubtful; see the notes after them.", "structure": {"cell": {"a": 4.909, "b": 8.745, "c": 3.953}, "sites": [["Ca", "2a", 0, 0, 0], ["Ni", "4f", 0.25, 0.25, 0.5], ["Ni", "4i", 0, 0.3291, 0], ["Ir", "2c", 0.5, 0, 0.5]], "relaxed_in": "r²SCAN", "starting_structure": "a calculated one, made by putting other elements into a structure from the Materials Project or the Crystallography Open Database and relaxing it with the learned potential PET-OMat"}, "values": {"sites": {"Ca": {"Vzz_1e21_V_per_m2": -1.93, "asymmetry": 0.96, "isotope": "43Ca", "quadrupole_coupling_size_MHz": 1.9, "highest_NQR_line_MHz": 0.368}, "Ni1": {"Vzz_1e21_V_per_m2": 0.88, "asymmetry": 0.92, "isotope": "61Ni", "quadrupole_coupling_size_MHz": 3.45, "highest_NQR_line_MHz": 1.96}, "Ni2": {"Vzz_1e21_V_per_m2": -0.89, "asymmetry": 0.26, "isotope": "61Ni", "quadrupole_coupling_size_MHz": 3.49, "highest_NQR_line_MHz": 1.76}, "Ir": {"Vzz_1e21_V_per_m2": -18.1, "asymmetry": 0.58, "Vzz_axis": "along b", "isotope": "191Ir", "quadrupole_coupling_size_MHz": 357, "highest_NQR_line_MHz": 188}}}, "ground_state": {"method": "r²SCAN", "program": "our DFT code", "energy_above_hull_meV_per_atom": 76, "magnetic_order": "ferromagnetic"}, "notes_on_the_results": {"notes": ["By Löwdin's projections in our DFT code, Ir's d orbitals hold 8.14 electrons, and dxy + dx²−y² − (dxz + dyz)/2 − dz² is +0.19, with z along the axis of Vzz. These counts move charge from anions to cations, so they compare only between sites with like neighbours, and to about 0.03 electron. A positive imbalance makes Vzz more positive, but uneven p orbitals, which aren't counted, often outweigh it.", "The gradient at Ir is less sure than the known error says.", "The gradient at Ni1 and Ni2 is less sure than the known error says. In our repeats of gradients over 0.3 × 10²¹ V/m² that passed our other checks, our DFT code's and VASP's sizes differed by over a quarter at 17 of 48 sites of Ni, against 4% of the sites of most other elements.", "At Ca, Ni1 and Ni2, a coarser mesh of k-points may change the gradient by up to a quarter, or by 0.04 × 10²¹ V/m² where it is small.", "Where the asymmetry is near 1, Vzz's sign and axis say little."]}, "run_times": {"this_property": ["Our DFT code, r²SCAN single point with electric field gradients (6 atoms, 4,752 k-points, spin-polarised): 2.4 min on 16 vCPUs (Intel Xeon).", "Our DFT code, r²SCAN single point with electric field gradients on a coarser k-mesh as a check (6 atoms, 2,160 k-points, spin-polarised): 5.8 min on 4 vCPUs (Intel Xeon).", "Our DFT code, r²SCAN single point (6 atoms, 1,100 k-points, spin-polarised): 1.7 min on 4 vCPUs (AMD EPYC).", "Together these used 68 vCPU-minutes."]}}